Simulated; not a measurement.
{"title": "First ligand exchange, on hydroxylated hexagonal La₂O₃(0001), with 10.0 OH per nm²: SiMe₃(NMe₂) binds at O–H and loses NMe₂ as HNMe₂", "sort": "first ligand exchange", "process": "Steps of this sort occur in an inhibitor's adsorption for area-selective deposition. These molecules and this surface are one of many combinations that were calculated for comparison, and need not be a working process.", "equation": "O–H* + SiMe₃(NMe₂) → O–SiMe₃* + HNMe₂", "notation": "A star marks what is bound to the surface. Me is methyl and NMe₂ is dimethylamido.", "surface": "hydroxylated hexagonal La₂O₃(0001), with 10.0 OH per nm²", "molecules": ["SiMe₃(NMe₂), (dimethylamino)trimethylsilane (DMATMS)", "HNMe₂, dimethylamine"], "series": [{"series": "on several surfaces: SiMe₃(NMe₂) binds at X–H and loses NMe₂ as HNMe₂", "what_changes": "the surface", "here": "hydroxylated hexagonal La₂O₃(0001), with 10.0 OH per nm²"}], "method": {"slab": "The slab was cut from the bulk crystal, with 2 layers of five planes, of which the lowest is held. Water was split on it, at places that were sought with the learned potential PET-MAD and ranked in r²SCAN+rVV10. Its top layer is an oxyhydroxide, with one OH in twelve buried. Its back is bare and relaxed. The cell has r²SCAN+rVV10's own lattice constants. The ending has many forms. This is the lowest that a search found in this cell, and an adsorbate may bring about a lower one. For this record DFT relaxed all but the 45 held atoms of the slab's 108 (La₃₆H₁₂O₆₀), in a periodic cell of 11.79 by 11.79 Å at 120° (1.20 nm²) that is 30 Å high.", "dft": "Plane-wave PAW DFT in our DFT code, with a cutoff of 540 eV (around which the plane waves fade out), the Γ point alone, Gaussian smearing of 0.01 eV and a dipole correction. Each gas is one molecule in a box, at the same cutoff. Structures were converged on r²SCAN+rVV10's own forces, to 0.03 eV/Å unless a doubt says otherwise, by our optimiser, in which a learned potential only chooses the next point. Each energy is then a single point with a search for lower electronic states, magnetic ones included. The values in HSE06-D3(BJ), rev-vdW-DF2, RPBE and ωB97M-V are such single points on r²SCAN+rVV10's structures, and not those methods' own minima or saddles. RPBE has no dispersion term, so can put a state that dispersion binds, as it does a large adsorbed molecule, far too high. The values on a finer k-mesh are single points on the same structures. VASP 6.6.1 repeated r²SCAN+rVV10's single points, with its own PAW datasets and a cutoff of 600 eV.", "search": "Paths were searched with the potential PET-MAD (PET-MAD-S 1.6, learned from r²SCAN without spin), with D3(BJ) added. From 11 choices of reacting atoms it relaxed 220 poses with the bonds half made, tried to climb from 32 of them to saddles, and drove the bonds from 20 other starts, and found 37 paths, repeats included. The choices were of these sorts: at an OH bonded to two La, with that group's own hydrogen; at an OH bonded to three La, with that group's own hydrogen; at an OH bonded to three La, with the proton of a neighbour, an OH bonded to two La; at an OH bonded to two La, with the proton of a neighbour, an OH bonded to three La. A second learned potential made 160 further searches for saddles and relaxed 200 poses of the adsorbed gas. The path that is given began as the second potential's proposal. 8 of the lowest paths were then tried in DFT. The record gives one that runs downhill from the gas if there is one, and otherwise the lowest, preferring those without side reactions. Each saddle has a negative curvature in DFT, and was followed down on both sides. A lower path, or another reaction altogether, may exist. Any barrier between the gas and the path's start wasn't searched for in DFT.", "zero_point_terms": "They are harmonic, from the vibrations of 12 atoms at and around the reacting bonds, with all the others held. Each is for r²SCAN+rVV10's own states, and needn't suit a method whose value is between others. None is given for a value whose free molecule isn't wholly among those atoms.", "warnings": "The optimiser's points go through the program's interface for dynamics, which can warn of a trajectory's energy whenever the search jumps to an unrelated structure. A real change of electronic state at a given structure shows against its single point, and is then listed as a doubt."}, "known_errors": ["This sort of step missed our check against measurements. Against 4 measured apparent activation energies, of silanes with silica's OH and of water with Al–CH₃, with zero-point terms added, r²SCAN+rVV10 was off by 0.27 eV on average (31% of their mean size), and too low in 2. On the same structures the error was 0.26 eV (30%) in HSE06-D3(BJ), 0.28 eV (33%) in rev-vdW-DF2, 0.48 eV (56%) in RPBE. Of 5 differences over 0.3 eV between those cases, r²SCAN+rVV10 had the right sign in 3, and was off by 0.45 eV (55%) on average. One reference was measured in supercritical CO₂, and one is our slope through two measured rates. No barrier of a metal precursor, or on a nitride, was checked. As a rough test of energies, one molecule's ligand exchanges in r²SCAN+rVV10 released this share of a whole cycle's measured heat, which includes the film's condensation: 72% for Al₂O₃.", "In 97 random steps of this kind, searched with one potential, a second search with twice the tries found a path more than 0.1 eV lower, or one with no barrier, in 16, where barriers averaged 0.9 eV. Three slower ones hadn't ended, and neither search can find a mechanism that wasn't among its routes.", "On our structures, mostly of non-metals, VASP's single points repeated 133 of r²SCAN+rVV10's barriers to 0.008 eV on average (1% of their mean size), and 159 reaction energies to 0.012 eV (1%). A finer k-mesh moved such values by under 0.01 eV on average (under 1%), and by 0.17 eV at most.", "Energies are electronic ones, extrapolated to no smearing, with no zero-point, thermal or entropy terms and no spin–orbit coupling. They hold for this slab and coverage, and the slab's size wasn't varied for this case."], "doubts": ["Some of these results are doubtful; see the notes after them."], "reacting_bonds": {"site_and_mechanism": "at an OH bonded to three La, with that group's own hydrogen", "bonds_to_form": ["H94–N123", "Si109–O91"], "bonds_to_break": ["O91–H94"], "bonds_free_to_break_or_stay": ["Si109–N123"]}, "outcome": "One saddle was found on the path.", "values": [{"quantity": "barrier", "definition": "The energy of the saddle less that of the adsorbed complex. The path itself starts 0.96 eV above the latter, and no barrier between those two was calculated.", "eV": {"r²SCAN+rVV10": 1.01, "HSE06-D3(BJ)": 1.02, "rev-vdW-DF2": 1.07, "RPBE": 1.43, "ωB97M-V": 1.09, "r²SCAN+rVV10 on a finer k-mesh": 1.02, "r²SCAN+rVV10 in VASP": 1.03}, "agreement": "The slab's 4 methods with dispersion span 0.08 eV, or 8% of r²SCAN+rVV10's value.", "zero_point_term_to_add_eV": {"r²SCAN+rVV10": -0.01}}, {"quantity": "saddle's energy from the gas", "definition": "The energy of the saddle less that of the reactants apart. It's negative where the saddle lies below the gas's level.", "eV": {"r²SCAN+rVV10": 0.22, "HSE06-D3(BJ)": 0.05, "rev-vdW-DF2": 0.4, "RPBE": 1.69, "ωB97M-V": 0.3, "r²SCAN+rVV10 on a finer k-mesh": 0.22, "r²SCAN+rVV10 in VASP": 0.22}, "agreement": "The slab's 4 methods with dispersion agree on the sign, and span 0.35 eV, or 159% of r²SCAN+rVV10's value. RPBE, without dispersion, has the same sign as r²SCAN+rVV10."}, {"quantity": "reverse barrier", "definition": "The energy of the saddle less that of the path's end.", "eV": {"r²SCAN+rVV10": 2.01, "HSE06-D3(BJ)": 2.09, "rev-vdW-DF2": 2.01, "RPBE": 2.2, "ωB97M-V": 2.07, "r²SCAN+rVV10 on a finer k-mesh": 2.02, "r²SCAN+rVV10 in VASP": 2.02}, "agreement": "The slab's 4 methods with dispersion span 0.08 eV, or 4% of r²SCAN+rVV10's value.", "zero_point_term_to_add_eV": {"r²SCAN+rVV10": -0.1}}, {"quantity": "largest rise", "definition": "Each method's own largest rise from one state to a later one, between the reactants and the products, among the states that it calculated. In r²SCAN+rVV10 it's from the adsorbed complex to the saddle.", "eV": {"r²SCAN+rVV10": 1.01, "HSE06-D3(BJ)": 1.02, "rev-vdW-DF2": 1.07, "RPBE": 1.69, "ωB97M-V": 1.09, "r²SCAN+rVV10 on a finer k-mesh": 1.02, "r²SCAN+rVV10 in VASP": 1.03}, "agreement": "The slab's 4 methods with dispersion span 0.08 eV, or 8% of r²SCAN+rVV10's value.", "zero_point_term_to_add_eV": {"r²SCAN+rVV10": -0.01}}, {"quantity": "adsorption energy", "definition": "The energy of the adsorbed complex less that of the reactants apart. It's negative where the gas binds, before it reacts. Only places near the reacting sites were searched.", "eV": {"r²SCAN+rVV10": -0.79, "HSE06-D3(BJ)": -0.97, "rev-vdW-DF2": -0.68, "RPBE": 0.26, "ωB97M-V": -0.79, "r²SCAN+rVV10 on a finer k-mesh": -0.79, "r²SCAN+rVV10 in VASP": -0.81}, "agreement": "The slab's 4 methods with dispersion agree on the sign, and span 0.29 eV, or 37% of r²SCAN+rVV10's value. RPBE, without dispersion, has the opposite sign to r²SCAN+rVV10."}, {"quantity": "reaction energy", "definition": "The energy of the products apart less that of the reactants apart. It's negative where the step releases energy. The surface after was relaxed from this path's end, and may not be in its lowest form.", "eV": {"r²SCAN+rVV10": -1.13, "HSE06-D3(BJ)": -1.31, "rev-vdW-DF2": -0.99, "RPBE": -0.52, "ωB97M-V": -1.13, "r²SCAN+rVV10 on a finer k-mesh": -1.12, "r²SCAN+rVV10 in VASP": -1.12}, "agreement": "The slab's 4 methods with dispersion agree on the sign, and span 0.32 eV, or 28% of r²SCAN+rVV10's value. RPBE, without dispersion, has the same sign as r²SCAN+rVV10."}, {"quantity": "reaction energy before anything leaves", "definition": "The energy of the path's end less that of the reactants apart.", "eV": {"r²SCAN+rVV10": -1.79, "HSE06-D3(BJ)": -2.04, "rev-vdW-DF2": -1.61, "RPBE": -0.52, "ωB97M-V": -1.78, "r²SCAN+rVV10 on a finer k-mesh": -1.79, "r²SCAN+rVV10 in VASP": -1.8}, "agreement": "The slab's 4 methods with dispersion agree on the sign, and span 0.43 eV, or 24% of r²SCAN+rVV10's value. RPBE, without dispersion, has the same sign as r²SCAN+rVV10."}, {"quantity": "desorption energy of what leaves", "definition": "The energy of the products apart less that of the path's end. It includes the surface's relaxation afterwards, and no barrier to it was searched for.", "eV": {"r²SCAN+rVV10": 0.67, "HSE06-D3(BJ)": 0.73, "rev-vdW-DF2": 0.62, "RPBE": -0.01, "ωB97M-V": 0.65, "r²SCAN+rVV10 on a finer k-mesh": 0.67, "r²SCAN+rVV10 in VASP": 0.68}, "agreement": "The slab's 4 methods with dispersion agree on the sign, and span 0.11 eV, or 16% of r²SCAN+rVV10's value."}], "notes": ["A separate search over sites and conformers found no product of this equation alone that lies more than 0.05 eV below this path's.", "No rate is given, since the barrier or the vibrations that were calculated don't support one."], "states": {"about": "All of these are r²SCAN+rVV10's, unless a key names another method. An atom's number is its place in the cell, and a bonded neighbour is any atom within about 1.3 times the sum of the covalent radii, which at a saddle can be a mere contact. Energies count from the surface before the step, with any arriving gas far away. An imaginary wavenumber is from DFT's curvature along a direction that the optimiser's model gave, so its size is a lower limit. Stiff vibrations are the harmonic ones above 1300 cm⁻¹, of the atoms around the reacting bonds alone. A slab's gap and edges are those of the whole thin slab at its k-points, surface states and underside included, so they aren't the material's own. Where a molecule has no bound empty level, its LUMO is a state of its box. The dipole is the whole cell's, and is positive where its positive end is on top.", "in_order": [{"state": "the surface before the step", "is": "a minimum", "lengths_Å": {"O91–H94": 0.96}, "stiff_vibrations_per_cm": [3847], "bonded_neighbours_Å": {"O91": "H94 0.96, La76 2.47, La79 2.61, La75 2.83", "H94": "O91 0.96"}, "bader_charges_e": {"O91": -1.31, "H94": 0.54}, "gap_eV": {"r²SCAN+rVV10": 3.76, "HSE06-D3(BJ)": 4.39}, "band_edges_from_the_vacuum_eV": {"r²SCAN+rVV10": {"highest_filled": -4.61, "lowest_empty": -0.85}, "HSE06-D3(BJ)": {"highest_filled": -5.22, "lowest_empty": -0.83}}, "dipole_e_Å": 0.69}, {"state": "the arriving gas", "is": "a molecule of SiC₅H₁₅N", "lengths_Å": {"Si109–N123": 1.73}, "bonded_neighbours_Å": {"Si109": "N123 1.73, C114 1.87, C110 1.87, C118 1.88", "N123": "C124 1.45, C122 1.45, Si109 1.73"}, "bader_charges_e": {"Si109": 3.02, "N123": -1.51}, "homo_lumo_gap_eV": {"r²SCAN+rVV10": 4.76, "HSE06-D3(BJ)": 5.13}}, {"state": "the adsorbed complex", "is": "a minimum off the path, the lowest that was found with the gas whole, which may lie at another site", "energy_eV": -0.79, "lengths_Å": {"Si109–N123": 1.75, "N123–H95": 1.91, "H116–La73": 3.36}, "stiff_vibrations_per_cm": [3850], "bonded_neighbours_Å": {"La73": "O83 2.34, O67 2.36, O92 2.43, O85 2.45, O90 2.50, O102 2.65, O71 2.89", "H95": "O92 0.98", "Si109": "N123 1.75, C110 1.87, C114 1.87, C118 1.87", "H116": "C114 1.09", "N123": "C122 1.46, C124 1.46, Si109 1.75"}, "bader_charges_e": {"La73": 2.14, "H95": 0.57, "Si109": 3.01, "H116": 0.02, "N123": -1.51, "sum over the atoms from the gas": 0.02}, "gap_eV": {"r²SCAN+rVV10": 3.67, "HSE06-D3(BJ)": 4.23}, "dipole_e_Å": 0.84}, {"state": "the path's start", "is": "a minimum", "energy_eV": 0.17, "lengths_Å": {"H94–N123": 2.09, "Si109–O91": 1.83, "O91–H94": 0.97, "Si109–N123": 1.95}, "other_bonds_since_the_reactants": "La75–O91 parted"}, {"state": "the saddle", "is": "a saddle", "energy_eV": 0.22, "lengths_Å": {"H94–N123": 1.6, "Si109–O91": 1.77, "O91–H94": 1.03, "Si109–N123": 2.09}, "angles_deg": {"O91–H94–N123": 128, "Si109–N123–H94": 65, "H94–O91–Si109": 89, "N123–Si109–O91": 75}, "imaginary_wavenumber_per_cm": 74, "stiff_vibrations_per_cm": [2625], "bonded_neighbours_Å": {"O91": "H94 1.03, Si109 1.77, La79 2.64, La76 2.66", "H94": "O91 1.03", "Si109": "O91 1.77, C114 1.89, C110 1.90, C118 1.96, N123 2.09", "N123": "C122 1.45, C124 1.45, Si109 2.09"}, "bader_charges_e": {"O91": -1.48, "H94": 0.59, "Si109": 3.02, "N123": -1.3}, "gap_eV": {"r²SCAN+rVV10": 3.25, "HSE06-D3(BJ)": 3.92}, "dipole_e_Å": 0.19, "other_bonds_since_the_reactants": "La75–O91 parted"}, {"state": "the path's end", "is": "a minimum", "energy_eV": -1.79, "lengths_Å": {"H94–N123": 1.03, "Si109–O91": 1.62, "O91–H94": 5.93, "Si109–N123": 5.59}, "stiff_vibrations_per_cm": [1564, 3197], "bonded_neighbours_Å": {"O91": "Si109 1.62, La76 2.49, La79 2.63, La75 2.83", "H94": "N123 1.03", "Si109": "O91 1.62, C114 1.87, C110 1.88, C118 1.88", "N123": "H94 1.03, C124 1.45, C122 1.46"}, "bader_charges_e": {"O91": -1.6, "H94": 0.43, "Si109": 3.05, "N123": -1.11}, "gap_eV": {"r²SCAN+rVV10": 3.85, "HSE06-D3(BJ)": 4.49}, "dipole_e_Å": 0.6}, {"state": "the surface after the step", "is": "a minimum", "lengths_Å": {"Si109–O91": 1.62}, "bonded_neighbours_Å": {"O91": "Si109 1.62, La76 2.49, La79 2.60, La75 2.97", "Si109": "O91 1.62, C114 1.87, C118 1.88, C110 1.89"}, "bader_charges_e": {"O91": -1.59, "Si109": 3.05}, "gap_eV": {"r²SCAN+rVV10": 3.85, "HSE06-D3(BJ)": 4.5}, "band_edges_from_the_vacuum_eV": {"r²SCAN+rVV10": {"highest_filled": -4.82, "lowest_empty": -0.97}, "HSE06-D3(BJ)": {"highest_filled": -5.45, "lowest_empty": -0.95}}, "dipole_e_Å": 0.54}, {"state": "the leaving gas", "is": "a molecule of C₂H₇N", "lengths_Å": {"H94–N123": 1.01}, "stiff_vibrations_per_cm": [1477, 3517], "bonded_neighbours_Å": {"H94": "N123 1.01", "N123": "H94 1.01, C122 1.45, C124 1.45"}, "bader_charges_e": {"H94": 0.34, "N123": -1.03}, "homo_lumo_gap_eV": {"r²SCAN+rVV10": 5.15, "HSE06-D3(BJ)": 5.61}}]}, "structures": {"about": "Positions in Å of the reacting groups and the atoms that hold them, with the vacuum along +z. The slab is periodic in its plane, so two bonded atoms may be printed a cell apart. The minima and saddles are r²SCAN+rVV10's.", "the path's start": "La75 1.85 1.14 15.59; La76 0.04 4.61 16.17; La79 3.71 4.59 15.75; O91 2.09 4.40 17.83; H94 2.35 5.32 18.00; Si109 2.29 3.66 19.49; C110 3.38 2.44 20.50; H111 4.09 1.89 19.87; H112 3.97 2.90 21.30; H113 2.74 1.67 20.96; C114 0.94 4.47 20.54; H115 -0.02 4.00 20.35; H116 0.84 5.53 20.29; H117 1.15 4.41 21.61; C118 1.29 2.12 18.76; H119 0.54 2.34 17.99; H120 0.74 1.64 19.58; H121 1.95 1.33 18.38; C122 3.76 5.73 20.92; N123 3.64 5.07 19.63; C124 4.96 4.63 19.22; H125 2.81 6.17 21.22; H126 4.50 6.54 20.86; H127 4.09 5.05 21.73; H128 5.46 3.99 19.96; H129 5.63 5.49 19.04; H130 4.94 4.06 18.29", "the saddle": "La75 1.85 1.14 15.58; La76 0.04 4.63 16.19; La79 3.70 4.58 15.80; O91 2.08 4.30 17.86; H94 2.42 5.17 18.29; Si109 1.84 3.63 19.49; C110 3.01 2.65 20.62; H111 3.94 2.37 20.11; H112 3.30 3.21 21.51; H113 2.52 1.72 20.93; C114 0.28 4.29 20.32; H115 -0.48 3.51 20.39; H116 -0.14 5.12 19.74; H117 0.46 4.67 21.33; C118 1.08 2.00 18.70; H119 0.36 2.17 17.88; H120 0.55 1.42 19.46; H121 1.87 1.34 18.34; C122 2.52 6.34 20.80; N123 2.93 5.39 19.80; C124 4.36 5.18 19.89; H125 1.47 6.63 20.67; H126 3.12 7.26 20.74; H127 2.63 5.96 21.83; H128 4.68 4.77 20.86; H129 4.92 6.13 19.76; H130 4.71 4.49 19.11", "the path's end": "La75 1.99 1.35 15.73; La76 -0.01 4.65 16.19; La79 3.69 4.65 15.91; O91 1.85 3.58 17.46; H94 2.56 9.30 18.90; Si109 1.92 3.36 19.07; C110 3.57 3.93 19.76; H111 4.40 3.26 19.51; H112 3.82 4.92 19.38; H113 3.54 4.00 20.85; C114 0.54 4.27 19.94; H115 0.65 4.22 21.03; H116 -0.43 3.83 19.69; H117 0.50 5.32 19.65; C118 1.72 1.52 19.46; H119 0.82 1.11 18.98; H120 1.61 1.36 20.54; H121 2.57 0.93 19.13; C122 2.51 7.73 20.19; N123 3.24 8.77 19.46; C124 3.95 9.67 20.35; H125 1.95 7.12 19.48; H126 1.81 8.14 20.93; H127 3.22 7.08 20.72; H128 4.74 9.14 20.87; H129 3.30 10.14 21.11; H130 4.41 10.47 19.77"}, "notes_on_the_results": {"doubts": ["The path's start lies 0.96 eV above the adsorbed complex. No path up to it was converged, so a higher saddle may lie there. Or a much easier way may start from that complex."]}, "run_times": ["search for the step's paths with the learned potential PET-MAD and D3(BJ) (130 atoms): 4,386 s on 16 vCPUs (AMD EPYC).", "first guesses at the step's saddles with the learned potential PET-MAD and D3(BJ) (130 atoms): 389 s on 16 vCPUs (Intel Xeon).", "searches for saddles and their ends with a learned potential, and not DFT, 3 runs (130 atoms): 28 to 383 s each on one shared H100.", "relaxations with a learned potential, and not DFT, 2 runs (120 to 130 atoms): 28 to 43 s each on one shared H100.", "checks of the proposed structures with the learned potential PET-MAD and D3(BJ), 2 runs (130 atoms): 105 to 1,545 s each on 8 vCPUs (AMD EPYC, Intel Xeon).", "r²SCAN+rVV10 relaxation in our DFT code, with the learned potential PET-MAD choosing the steps, 10 runs (108 to 130 atoms): 58 to 146 s each on 16 vCPUs (AMD EPYC).", "r²SCAN+rVV10 single point in our DFT code, with a search for lower electronic states, 14 runs (108 to 130 atoms): 65 to 324 s each on 16 vCPUs (AMD EPYC, Intel Xeon).", "r²SCAN+rVV10 relaxation of a molecule in our DFT code, with the learned potential PET-MAD choosing the steps, 3 runs (10 to 22 atoms): 17 to 40 s each on 8 vCPUs (AMD EPYC, Intel Xeon).", "r²SCAN+rVV10 single point of a molecule in our DFT code, with a search for lower electronic states, 5 runs (10 to 22 atoms): 18 to 65 s each on 8 vCPUs (AMD EPYC).", "r²SCAN+rVV10 search for saddles and their ends in our DFT code, with the learned potential PET-MAD choosing the steps, 2 runs (130 atoms): 1,421 to 9,868 s each on 16 vCPUs (AMD EPYC, Intel Xeon).", "search for the lowest product with the learned potential PET-MAD and D3(BJ) (130 atoms): 837 s on 16 vCPUs (AMD EPYC).", "rev-vdW-DF2 single point of a molecule in our DFT code, with a search for lower electronic states, 2 runs (10 to 22 atoms): 17 to 30 s each on 8 vCPUs (AMD EPYC).", "RPBE single point of a molecule in our DFT code, with a search for lower electronic states, 2 runs (10 to 22 atoms): 12 to 18 s each on 8 vCPUs (AMD EPYC).", "HSE06-D3(BJ) single point of a molecule in our DFT code, with a search for lower electronic states (22 atoms): 15 s on one H200.", "ωB97M-V single point of a molecule in our DFT code, with a search for lower electronic states (22 atoms): 19 s on one H200.", "HSE06-D3(BJ) single point of a molecule in our DFT code, with a search for lower electronic states (10 atoms): 20 s on 8 vCPUs (AMD EPYC).", "ωB97M-V single point of a molecule in our DFT code, with a search for lower electronic states (10 atoms): 58 s on 8 vCPUs (AMD EPYC).", "rev-vdW-DF2 single point in our DFT code, with a search for lower electronic states (108 atoms): 65 s on 16 vCPUs (AMD EPYC).", "RPBE single point in our DFT code, with a search for lower electronic states (108 atoms): 53 s on 16 vCPUs (AMD EPYC).", "HSE06-D3(BJ) single point in our DFT code, with a search for lower electronic states (108 atoms): 20 s on one H200.", "ωB97M-V single point in our DFT code, with a search for lower electronic states (108 atoms): 35 s on one H200.", "rev-vdW-DF2 single points on 4 structures in our DFT code, with a search for lower electronic states (130 atoms): 335 s on 16 vCPUs (AMD EPYC).", "RPBE single points on 4 structures in our DFT code, with a search for lower electronic states (130 atoms): 156 s on 16 vCPUs (AMD EPYC).", "HSE06-D3(BJ) single points on 4 structures in our DFT code, with a search for lower electronic states (130 atoms): 56 s on one H200.", "ωB97M-V single points on 4 structures in our DFT code, with a search for lower electronic states (130 atoms): 147 s on one H200.", "r²SCAN+rVV10 single points on 4 structures in our DFT code, with a search for lower electronic states (130 atoms): 1,477 s on 16 vCPUs (AMD EPYC).", "r²SCAN+rVV10 force constants by finite differences in our DFT code, 5 runs (108 to 130 atoms): 412 to 1,165 s each on 16 vCPUs (AMD EPYC).", "r²SCAN+rVV10 force constants by finite differences in our DFT code, 2 runs (10 to 22 atoms): 70 to 278 s each on 8 vCPUs (AMD EPYC)."]}